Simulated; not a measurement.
{"formula": "BaCaPtSi3", "space_group": "Fmmm", "property": "plasma frequency and Fermi velocity", "method": {"name": "r²SCAN", "program": "The DFT code and BoltzTraP2 26.3.1", "known_error": "In our tests on 28 metals, its plasma frequencies missed the measured ones by 13% in the median and were mostly too high, most of all in the magnets Fe and FeSn, at 1.7 and 2.6 times the measured."}, "notes": ["BoltzTraP2 interpolated the bands from 2533 irreducible k-points. The sums over the Fermi surface are at 300 K, without spin–orbit coupling. The plasma frequency is Drude's, unscreened. All electrons are taken to have one mean free path λ, which isn't calculated. Correlations that make electrons heavier are left out."], "structure": {"cell": {"a": 8.286, "b": 9.407, "c": 14.378}, "sites": [["Ba", "8f", 0.25, 0.25, 0.25], ["Ca", "8h", 0, 0.2426, 0], ["Pt", "8i", 0, 0, 0.1634], ["Si", "8i", 0, 0, 0.3353], ["Si", "16n", 0.2502, 0, 0.4191]], "relaxed_in": "r²SCAN", "starting_structure": "a calculated one from the Open Quantum Materials Database"}, "values": {"plasma_frequency_eV": 2.78, "rms_fermi_velocity_1e5_m_per_s": 3.85, "resistivity_times_mean_free_path_1e-16_ohm_m2": 27.0, "lowest_plasma_frequency_eV": 1.58, "highest_plasma_frequency_eV": 3.33, "resistivity_times_mean_free_path_along_best_axis_1e-16_ohm_m2": 19.1, "resistivity_times_mean_free_path_along_worst_axis_1e-16_ohm_m2": 63.2}, "ground_state": {"method": "r²SCAN", "program": "dft", "energy_above_hull_meV_per_atom": 62, "magnetic_order": "none"}, "notes_on_the_results": {"notes": ["The plasma frequency is 3.33 eV along a, 3.10 along c and 1.58 along b, with a root mean square of 2.78. On their own k-mesh, these sums have 0.47 states per eV and atom at the Fermi level.", "The resistivity times λ is 19.1 × 10⁻¹⁶ Ω m² along a, 23.4 along c and 63.2 along b, with a harmonic mean of 27.0."]}, "run_times": {"this_property": ["r²SCAN single point with band energies, 10 runs (12 atoms, 189 k-points): from 10 s (bands at 58 k-points) to 66 s (bands at 1,266 k-points) on 16 vCPUs, summing to 4.7 min.", "BoltzTraP2, band interpolation and Boltzmann transport, 5 runs (12 atoms, 7 bands): from 3 s (58 irreducible k-points) to 32 s (2,533 irreducible k-points) on 4 vCPUs (Intel Xeon), summing to 49 s.", "Together these used 79 vCPU-minutes."]}}